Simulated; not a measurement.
{"title": "The residual resistivity of HfN (rock salt) with F on sites of N, 2.9 for each 100 of all its sites, which is 6% of its N sites", "composition, at.%": {"Hf": 50.0, "N": 47.1, "F": 2.9}, "the perfect crystal": "HfN (rock salt), Fm-3m (225)", "series": ["The residual resistivity of HfN (rock salt) with F on sites of N", "The residual resistivity of HfN (rock salt) with defects, about 3 for each 100 of all the crystal's sites", "The residual resistivity of nitrides with F on sites of N, about 3 for each 100 of all the crystal's sites"], "method": "The Kubo–Greenwood formula, summed by our own script on the levels and velocities of plane-wave PAW DFT in VASP 6.6.1, in r²SCAN, PBEsol and LDA, all on structures that PBEsol relaxed at 520 eV on 2×2×2 k-points. Each method has one self-consistent run on each cell, on 8 other inequivalent k-points, at 400 eV, with a Gaussian smearing of 0.1 eV and the PBE PAW datasets N, F and Hf_pv. The runs have no spin, and no moments were tried. A periodic cell conducts perfectly by itself, so each one's conductivity, as a mean over directions, was summed with an added scattering rate η of 0.1 to 0.5 eV (a Lorentzian's half width), and fitted to 1/(ρ + aη) + cη. The result is the cells' mean ρ, and the extrapolation is our own. The atoms are at rest, so it leaves out phonons, as well as grain boundaries, surfaces, spin–orbit coupling and localisation beyond the cell.", "structures found by": "Three supercells of different shapes each had 104 Hf and 104 N sites. In each, 6 random N atoms were replaced by F. Each cell was shaken and relaxed on the learned potential PET-MAD, and PBEsol then relaxed its atoms and its cell. The disorder is frozen in, and wasn't annealed. We didn't calculate whether the crystal would hold so much, or would hold it in this form, so a real film may instead have other defects, clusters or a second phase.", "our tests": "We compared about 680 of our results with about 3 defects for each 100 sites, in PBEsol, with the dilute limit by another method and program, which they needn't match exactly. In hosts with ample carriers, about 530 defects with no spin gave a median of 0.99 times that limit, with four fifths between 0.78 and 1.22 times, and all between 0.3 and 2.5. Another 70 weak scatterers, whose limit is under 5 µΩ·cm, gave 0.8 to 2.3 times, and 34 that were run with spin 0.2 to 1.9. In semimetals and other hosts with few carriers, 46 gave 0.1 to 3.3 times. That leaves out the cases that we call unresolved and ten whose guests lay in another place, and no larger amount was compared. The functionals share these errors, so their spread is no bound on them.", "lab check": "This method narrowly passed its lab check on crystals. r²SCAN (or PBEsol, for three with moments) was off by a factor of 1.32 on average, where our limit for passing is 1.35, against the measured residual resistivities of 21 crystals with 2 to 26% of vacancies or solutes. It gave 0.6 to 1.3 times the measured value, but 3.5 times for one nitride whose perfect crystal is unstable. It put in the right order all ten pairs that differ only in amount, and whose measured values differ by over 20%. None had interstitials or exchanged atoms, and none was of NiAl, TiN, Ru, Mo, Rh or Ir.", "results": {"r²SCAN": {"the residual resistivity, in µΩ·cm": 29.1, "the same from each cell alone, µΩ·cm": [33.3, 29.0, 25.1], "the same from η of 0.2 to 0.6 eV, µΩ·cm": 31.4, "the same for the perfect crystal, which should give zero, µΩ·cm": 0.1, "states at the Fermi level, per eV and atom": 0.3, "the perfect crystal's states there": 0.28}, "PBEsol": {"the residual resistivity, in µΩ·cm": 28.7, "the same from each cell alone, µΩ·cm": [32.7, 28.0, 25.2], "the same from η of 0.2 to 0.6 eV, µΩ·cm": 30.8, "the same for the perfect crystal, which should give zero, µΩ·cm": 0.1, "states at the Fermi level, per eV and atom": 0.31, "the perfect crystal's states there": 0.29}, "LDA": {"the residual resistivity, in µΩ·cm": 28.2, "the same from each cell alone, µΩ·cm": [32.2, 27.5, 25.0], "the same from η of 0.2 to 0.6 eV, µΩ·cm": 30.3, "the same for the perfect crystal, which should give zero, µΩ·cm": 0.1, "states at the Fermi level, per eV and atom": 0.31, "the perfect crystal's states there": 0.29}}, "the methods' range, as % of their mean": 3, "the resistivity over the number of defects for each 100 of all the sites, µΩ·cm": {"r²SCAN": 10, "PBEsol": 9.9, "LDA": 9.8}, "each element's rough share of the states at the Fermi level within the atoms' spheres, in r²SCAN, %": {"Hf": 84, "N": 15, "F": 1}, "the relaxed cells, in PBEsol": {"density, g/cm³": 14.0, "the perfect crystal's density, g/cm³": 14.1, "swelling over the perfect crystal with as many sites, % by volume (unsure by 0.5 points or more)": 1.2, "the largest principal strain of any cell against the perfect crystal, at equal volumes, % (unsure by up to 2 points)": 0.3, "rms move of the atoms from their sites, Å": 0.11, "shortest and typical distance from an atom of the first element to the nearest of the second, Å": {"F–F": [2.17, 5.22], "F–N": [2.37, 3.0], "F–Hf": [2.02, 2.31], "N–N": [3.06, 3.15], "N–Hf": [2.07, 2.23], "Hf–Hf": [2.92, 3.07]}}, "the first cell": {"vectors, Å": [[6.759, -9.009, 6.759], [-11.273, -6.763, -0.001], [4.506, -6.759, -11.268]], "atoms, Å": [["N", -2.31, -18.03, -4.5], ["N", -2.24, -9.02, -8.99], ["N", 6.76, -15.77, -2.26], ["N", 9.0, -13.53, -2.29], ["N", 0.02, -18.0, -2.31], ["N", 2.29, -11.26, -6.77], ["N", 4.5, -9.02, -6.77], ["N", -4.5, -13.51, -6.76], ["N", 2.26, -13.47, -4.55], ["N", 4.52, -11.26, -4.51], ["N", -4.53, -15.78, -4.51], ["N", 2.24, -15.8, -2.28], ["N", 4.49, -13.5, -2.26], ["N", 6.75, -11.26, -2.25], ["N", -2.26, -15.78, -2.27], ["N", -4.49, -9.06, -6.74], ["N", 4.51, -15.72, 0.0], ["N", 6.8, -13.52, 0.01], ["N", -2.27, -18.05, 0.02], ["N", 0.0, -9.03, -6.75], ["N", 2.25, -6.74, -6.75], ["N", -6.82, -11.27, -6.74], ["N", -2.28, -13.49, -4.53], ["N", -0.04, -11.25, -4.53], ["N", 2.26, -9.04, -4.52], ["N", 4.48, -6.73, -4.54], ["N", -4.48, -11.25, -4.52], ["N", 0.02, -13.51, -2.24], ["N", 2.26, -11.29, -2.22], ["N", 4.5, -8.99, -2.24], ["N", -4.54, -13.52, -2.23], ["N", 0.0, -15.74, 0.02], ["N", 4.5, -11.32, 0.0], ["N", -4.53, -15.74, 0.01], ["N", -4.5, -6.74, -4.52], ["N", 4.46, -13.52, 2.25], ["N", 6.77, -11.27, 2.26], ["N", -2.27, -15.75, 2.24], ["N", -2.26, -9.03, -4.53], ["N", 0.0, -6.75, -4.51], ["N", -6.78, -9.02, -4.52], ["N", -2.26, -11.26, -2.21], ["N", 0.0, -9.01, -2.25], ["N", 2.24, -6.74, -2.27], ["N", -6.78, -11.27, -2.25], ["N", -2.26, -13.52, -0.01], ["N", 0.01, -11.28, 0.0], ["N", 2.25, -8.96, 0.01], ["N", -4.53, -11.27, 0.01], ["N", 0.03, -13.52, 2.24], ["N", 2.25, -11.27, 2.23], ["N", 4.5, -8.98, 2.24], ["N", -4.55, -13.53, 2.22], ["N", -6.77, -6.76, -2.26], ["N", 2.25, -13.52, 4.54], ["N", 4.51, -11.27, 4.52], ["N", -4.51, -15.79, 4.5], ["N", -4.51, -9.01, -2.24], ["N", -2.26, -6.75, -2.24], ["N", 0.03, -4.51, -2.27], ["N", -9.02, -9.03, -2.27], ["N", -2.25, -8.99, 0.0], ["N", -0.03, -6.76, 0.0], ["N", 2.26, -4.51, 0.05], ["N", -6.77, -8.99, 0.0], ["N", -2.26, -11.27, 2.21], ["N", 0.01, -9.0, 2.24], ["N", 2.26, -6.76, 2.24], ["N", -6.77, -11.28, 2.22], ["N", -2.27, -13.51, 4.54], ["N", -0.01, -11.25, 4.52], ["N", 2.25, -9.01, 4.51], ["N", 4.5, -6.77, 4.55], ["N", 0.02, -18.01, -6.72], ["N", -6.76, -4.53, -0.04], ["N", 6.79, -18.02, -4.5], ["N", 9.0, -15.79, -4.51], ["N", -0.02, -20.35, -4.52], ["N", -4.48, -6.77, 0.0], ["N", -2.25, -4.51, 0.0], ["N", -0.02, -2.24, 0.0], ["N", -9.02, -6.78, 0.0], ["N", -4.51, -9.0, 2.22], ["N", -2.26, -6.75, 2.25], ["N", 0.01, -4.5, 2.25], ["N", -4.52, -15.78, -9.02], ["N", 2.24, -15.8, -6.73], ["N", 4.51, -13.51, -6.75], ["N", 6.74, -11.26, -6.77], ["N", -2.26, -15.81, -6.75], ["N", 4.56, -15.75, -4.52], ["N", 6.76, -13.52, -4.51], ["N", -2.26, -13.5, -8.99], ["N", -0.02, -11.26, -9.02], ["N", 2.26, -9.02, -9.02], ["N", 4.51, -6.78, -9.01], ["N", -4.5, -11.27, -9.01], ["N", -0.01, -13.51, -6.76], ["F", 0.25, -16.08, -4.52], ["F", -2.22, -11.27, -6.76], ["F", 2.13, -13.44, 0.0], ["F", 2.25, -4.52, -4.46], ["F", 4.63, -6.78, 0.05], ["F", 1.99, -17.83, -4.61], ["Hf", 6.74, -13.52, -6.77], ["Hf", 2.25, -20.43, -4.5], ["Hf", 4.65, -18.03, -4.49], ["Hf", 6.75, -15.76, -4.51], ["Hf", 8.99, -13.55, -4.51], ["Hf", -0.02, -13.49, -9.0], ["Hf", 2.26, -11.26, -9.03], ["Hf", 4.51, -9.02, -9.02], ["Hf", -2.26, -18.01, -6.77], ["Hf", 0.01, -15.77, -6.91], ["Hf", 2.25, -13.54, -6.77], ["Hf", 4.49, -11.26, -6.77], ["Hf", -0.21, -18.23, -4.51], ["Hf", 2.43, -15.61, -4.51], ["Hf", 4.53, -13.51, -4.51], ["Hf", 6.77, -11.28, -4.51], ["Hf", 0.01, -20.28, -2.26], ["Hf", 2.27, -18.05, -2.12], ["Hf", 4.49, -15.77, -2.26], ["Hf", 6.74, -13.51, -2.25], ["Hf", -4.51, -13.51, -9.0], ["Hf", -2.28, -11.25, -9.19], ["Hf", -0.01, -9.02, -9.0], ["Hf", 2.26, -6.78, -9.01], ["Hf", -4.52, -15.77, -6.77], ["Hf", -2.23, -13.7, -6.75], ["Hf", 0.17, -11.28, -6.77], ["Hf", 2.25, -8.99, -6.79], ["Hf", 4.49, -6.77, -6.75], ["Hf", -2.41, -15.75, -4.49], ["Hf", -0.04, -13.37, -4.52], ["Hf", 2.25, -11.25, -4.5], ["Hf", 4.53, -9.01, -4.5], ["Hf", -2.26, -18.01, -2.25], ["Hf", 0.02, -15.75, -2.12], ["Hf", 2.24, -13.55, -2.42], ["Hf", 4.49, -11.25, -2.25], ["Hf", -0.03, -18.03, -0.01], ["Hf", 2.25, -15.91, -0.01], ["Hf", 4.66, -13.52, -0.02], ["Hf", 6.78, -11.26, 0.01], ["Hf", -4.67, -11.28, -6.79], ["Hf", -2.22, -8.85, -6.77], ["Hf", 0.02, -6.76, -6.76], ["Hf", 2.25, -4.51, -6.93], ["Hf", -4.5, -13.51, -4.51], ["Hf", -2.28, -11.26, -4.33], ["Hf", -0.03, -9.02, -4.51], ["Hf", 2.23, -6.93, -4.5], ["Hf", -4.54, -15.77, -2.24], ["Hf", -2.25, -13.54, -2.29], ["Hf", 0.02, -11.27, -2.25], ["Hf", 2.26, -8.99, -2.24], ["Hf", 4.47, -6.74, -2.42], ["Hf", -2.27, -15.8, -0.02], ["Hf", -0.19, -13.5, -0.01], ["Hf", 2.25, -11.08, 0.0], ["Hf", 4.51, -9.18, 0.0], ["Hf", -2.26, -17.85, 2.26], ["Hf", 0.02, -15.77, 2.24], ["Hf", 2.27, -13.52, 2.41], ["Hf", 4.5, -11.25, 2.26], ["Hf", -6.61, -11.25, -4.48], ["Hf", -4.5, -8.99, -4.5], ["Hf", -2.26, -6.77, -4.49], ["Hf", -0.16, -4.5, -4.5], ["Hf", -4.55, -11.27, -2.24], ["Hf", -2.25, -8.99, -2.26], ["Hf", 0.01, -6.75, -2.28], ["Hf", 2.27, -4.51, -2.07], ["Hf", -4.33, -13.51, 0.0], ["Hf", -2.27, -11.23, 0.0], ["Hf", -0.02, -9.02, 0.0], ["Hf", 2.1, -6.77, -0.01], ["Hf", -4.55, -15.77, 2.25], ["Hf", -2.26, -13.54, 2.28], ["Hf", 0.01, -11.27, 2.26], ["Hf", 2.26, -9.0, 2.26], ["Hf", 4.49, -6.76, 2.43], ["Hf", -2.26, -15.78, 4.51], ["Hf", -0.03, -13.49, 4.52], ["Hf", 2.24, -11.26, 4.49], ["Hf", 4.52, -9.03, 4.5], ["Hf", -6.78, -9.03, -2.27], ["Hf", -4.52, -6.77, -2.26], ["Hf", -2.24, -4.51, -2.25], ["Hf", 0.02, -2.27, -2.26], ["Hf", -6.76, -11.1, -0.01], ["Hf", -4.49, -9.01, 0.01], ["Hf", -2.24, -6.77, 0.0], ["Hf", -0.01, -4.49, 0.0], ["Hf", -4.54, -11.29, 2.25], ["Hf", -2.25, -9.0, 2.26], ["Hf", 0.01, -6.74, 2.26], ["Hf", 2.26, -4.52, 2.25], ["Hf", -4.5, -13.52, 4.49], ["Hf", -2.25, -11.26, 4.33], ["Hf", -0.02, -9.02, 4.49], ["Hf", -9.04, -9.01, -0.01], ["Hf", -6.75, -6.77, 0.0], ["Hf", -4.5, -4.52, -0.01], ["Hf", -2.26, -2.26, 0.0], ["Hf", 11.25, -15.77, -4.51], ["Hf", -6.78, -9.01, 2.27]]}, "run_times": ["relaxations with the learned potential PET-MAD, and not DFT, 4 runs (208 atoms): 17 to 59 s each on 4 vCPUs (AMD EPYC, Intel Xeon).", "PBEsol relaxation, in VASP, 5 runs (208 atoms): 1,002 to 6,184 s each on 32 vCPUs (AMD EPYC, Intel Xeon).", "r²SCAN single point with optical matrix elements, in VASP, 6 runs (208 atoms): 1,180 to 3,054 s each on 32 vCPUs (AMD EPYC, Intel Xeon).", "PBEsol single point with optical matrix elements, in VASP, 6 runs (208 atoms): 1,221 to 2,006 s each on 32 vCPUs (AMD EPYC, Intel Xeon).", "LDA single point with optical matrix elements, in VASP, 6 runs (208 atoms): 1,092 to 2,125 s each on 32 vCPUs (AMD EPYC)."]}